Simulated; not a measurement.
{"formula": "Ba2Ni(BO3)2", "space_group": "R-3m", "property": "relaxed structure and formation energy", "method": {"name": "r²SCAN+U (U = 2.4 eV on Ni)", "program": "our DFT code", "known_error": "On oxides and halides with a U in our tests, it missed measured formation enthalpies by 0.03 eV per atom and volumes by 1% on average. Its competing phases and elements may have used any of our builds. Put on one zero, their energies agreed within 0.13 meV per atom in nine of ten, but about one magnetic run in fifty ended in another state."}, "notes": ["A learned potential took the relaxation's first steps, and DFT finished it. No distortion of lower symmetry was looked for, except any that an order of spins or orbitals brings, so the crystal may be unstable against one.", "The hull is built from a list of measured and predicted phases of these elements, in the same method. Most of those were relaxed by a learned potential and then loosely by DFT, which in a few left the potential's cell as it was.", "The energies of the metals with a U, and of O₂, F₂ and Cl₂, each have a shift that is fitted to measured formation enthalpies.", "The formation energy is relative to bcc Ba, Ni's fitted energy, α-rhombohedral B and O₂'s fitted energy.", "Our list of phases has no other structure of this formula, so none was compared.", "Its gap is called direct or indirect in the zone of the magnetic cell, which is twice as large as the crystal's primitive cell and folds its bands.", "In our tests on oxides of divalent Mn or Ni, the gap in r²SCAN with a U was mostly too narrow, by up to 1.8 eV.", "r²SCAN+U can choose the wrong magnetic order, or give one to a crystal that really has none."], "values": {"formation_energy_eV_per_atom": -2.723, "energy_above_hull_meV_per_atom": 5, "band_gap_eV": 3.86, "gap_is_direct": false, "least_direct_gap_eV": 4.02, "density_g_per_cm3": 5.51, "volume_Å3_per_atom": 12.35, "magnetic_order": "antiferromagnetic", "kind_of_order_is_decided_in_this_method": true, "net_moment_μB_per_formula_unit": 0.0, "dimensions_of_bonding": 3, "is_polar": false, "nearest_neighbours_Å": {"B–O": 1.39, "Ni–O": 2.12, "Ba–O": 2.73}, "neighbours": {"Ba": "12 O (6 at 2.73, 3 at 2.96 and 3 at 3.37 Å) [distorted BaO₁₂ cuboctahedron]", "Ni": "6 O at 2.12 Å [NiO₆ octahedron]", "B": "3 O at 1.39 Å", "O": "1 B at 1.39 Å, 1 Ni at 2.12 Å (B–O–Ni 143°) and 4 Ba (2 at 2.73, 1 at 2.96 and 1 at 3.37 Å)"}, "shortest_distances_of_other_pairs_Å": {"Ba–B": 3.06, "Ba–Ni": 3.57, "Ba–Ba": 3.62}, "lowest_mixture_of_other_formulas": [{"formula": "Ba3(BO3)2", "space_group": "C2/c", "share_of_atoms": 0.5, "formation_energy_eV_per_atom": -3.107, "structure_is_from": "our own calculations"}, {"formula": "BaB2O4", "space_group": "P2_1/c", "share_of_atoms": 0.318, "formation_energy_eV_per_atom": -2.987, "structure_is_from": "our own calculations"}, {"formula": "NiO", "space_group": "Fm-3m", "share_of_atoms": 0.182, "formation_energy_eV_per_atom": -1.234, "structure_is_from": "the Materials Project"}], "energy_above_that_mixture_meV_per_atom": 5}, "structure": {"cell": {"a": 5.343, "c": 16.49}, "sites": [["Ba", "6c", 0, 0, 0.2239], ["Ni", "3a", 0, 0, 0], ["B", "6c", 0, 0, 0.4096], ["O", "18h", 0.1498, 0.8502, 0.5901]], "relaxed_in": "r²SCAN+U (U = 2.4 eV on Ni)", "before_relaxation": {"source": "a calculated one from the Open Quantum Materials Database", "space_group": "R-3m", "cell": {"a": 5.348, "c": 16.34}, "sites": [["Ba", "6c", 0, 0, 0.2238], ["Ni", "3a", 0, 0, 0], ["B", "6c", 0, 0, 0.4096], ["O", "18h", 0.1504, 0.8496, 0.5903]]}}, "repeats": [{"of": "relaxation and ground state", "report": ["VASP relaxed Ba₂Ni(BO₃)₂ again in r²SCAN+U, from our DFT code's structure but with its own starting spins, with VASP's own PAW files. Our DFT code's values are in brackets.", "It has space group R-3m, with a = 5.341 Å (5.343 Å), c = 16.500 Å (16.490 Å), and no atom shifted by more than 0.002 Å within the cell.", "Formation energy: −2.708 eV per atom (−2.723).", "Volume: 12.35 Å³ per atom (12.35).", "Gap: 3.92 eV (3.86).", "Net moment: 2.00 μB per formula unit (0.00).", "Largest site moment: 1.77 μB (1.75).", "VASP's U acts within its atomic spheres, on other orbitals than our DFT code's, so the codes differ more than they would without a U. VASP's fitted energies for Ni and O were matched to our DFT code's results, so the formation energies agree partly by construction.", "Magnetism: undecided, since the lowest states are too close to rank with confidence. One has opposed spins and no net moment, and the results here are for another, which is ferromagnetic, with a net moment of 2.00 μB per formula unit (μ₀M = 0.172 T). The moments within atomic spheres, whose radii are about 0.4 of each atom's shortest bond and so grow with it, are Ni 1.77 μB.", "No state is clearly lower than this one, of those found from five collinear starts. On the structure relaxed from parallel spins, rougher runs with fewer k-points give the states these energies in meV per Ni, by the share of Ni–Ni pairs that are opposed: 2/3 at 5.34 Å and 1/3 at 6.31 Å, −4.7; 2/3 at 5.34 Å and 2/3 at 6.31 Å, −3.9; none at 5.34 Å and all at 6.31 Å, −0.9; parallel, 0. With the full k-points, and relaxed only where that promised a gain, the best other state lies 3.7 meV per Ni lower. That is within these runs' error, and here parallel spins are shown. The gap depends on the order: in r²SCAN+U and on the same k-points, the other state, with opposed spins and no net moment, has a gap that is 0.26 eV wider. The list leaves out the state without moments, which lies at +2731."], "run_times": {"this_calculation": ["The learned potential PET-OMat, finite-difference Hessian to precondition DFT's relaxation (11 atoms): 14 s on 4 vCPUs (AMD EPYC)."]}}], "notes_on_the_results": {"notes": ["Through its 12 O, Ba shares faces with 6 Ba, 4 Ni and 1 B, edges with 3 B, and corners with 12 Ba and 3 B. Through its 6 O, Ni shares faces with 8 Ba, and corners with 6 B. Through its 3 O, B shares a face with 1 Ba, edges with 3 Ba, and corners with 3 Ba and 3 Ni.", "The BaB₂O₄ in the mixture lies 8 meV per atom below a measured form, which is in space group R3c (COD 2015570).", "Occupations of the d shells' natural orbitals, out of 1 for each spin, with U = 2.4 eV on Ni: Ni, majority 1.00 × 5 and minority 1.00 × 3, 0.12 × 2."]}, "run_times": {"relaxation_and_ground_state": ["The learned potential PET-OMat, first guess at the structure, which DFT may not use (11 atoms): 14 s on 4 vCPUs (AMD EPYC).", "Our DFT code, r²SCAN+U single point, 7 runs: from 5 s (11 atoms, 108 k-points, light settings) to 15 s (11 atoms, 320 k-points, spin-polarised) on 4 vCPUs (AMD EPYC), summing to 64 s.", "Our DFT code, r²SCAN+U single point, 3 runs (22 atoms, spin-polarised): from 4 s (64 k-points, light settings) to 22 s (160 k-points) on 16 vCPUs (AMD EPYC), summing to 34 s.", "Our DFT code, r²SCAN+U relaxation (11 atoms, 108 k-points, spin-polarised, 6 steps): 11 s on 16 vCPUs (AMD EPYC).", "Our DFT code, r²SCAN+U single point with band energies, 2 runs (22 atoms, 160 k-points, spin-polarised): 23 s (bands at 45 k-points) and 35 s (bands at 97 k-points) on 16 vCPUs (AMD EPYC).", "Together these used 33 vCPU-minutes."]}}